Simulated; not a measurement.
{"formula": "Sc2O3", "space_group": "C2/m", "property": "point defect", "of": {"defect": "F on O's site", "site": ["O", "4i", 0.033, 0, 0.6586]}, "method": {"name": "HSE06 supercell at one k-point, with the atoms held where r²SCAN left them after a search in PBEsol, and corrected for its size", "program": "VASP 6.6.1, with our DFT code for the band gap and the permittivities, and pydefect 0.10.1 for the correction"}, "notes": ["Only the nearest neighbours are listed, so longer bonds may be left out.", "The remaining notes are on the crystal's structure and ground state.", "The gap in r²SCAN is typically 20 to 30% too narrow, by our tests."], "caution": "Some of these results are doubtful; see the notes after them.", "structure": {"cell": {"a": 13.244, "b": 3.192, "c": 7.995, "beta": 100.61}, "sites": [["Sc", "4i", 0.1358, 0, 0.4867], ["Sc", "4i", 0.1917, 0, 0.1365], ["Sc", "4i", 0.4689, 0, 0.184], ["O", "2a", 0, 0, 0], ["O", "4i", 0.033, 0, 0.6586], ["O", "4i", 0.2907, 0, 0.3785], ["O", "4i", 0.3263, 0, 0.0349], ["O", "4i", 0.3741, 0, 0.7206]], "relaxed_in": "r²SCAN", "starting_structure": "a calculated one from the Open Quantum Materials Database"}, "values": {"host_band_gap_eV": 5.23, "stable_charges": [1, 0], "further_charges_may_be_stable": true, "transition_levels": [{"charges": "+1/0", "above_valence_band_eV": null, "below_conduction_band_eV": null}]}, "ground_state": {"method": "r²SCAN", "program": "our DFT code", "energy_above_hull_meV_per_atom": 66, "magnetic_order": "none"}, "notes_on_the_results": {"notes": ["Charges from +1 to −1 were calculated, in a supercell of 75 atoms whose images lie 9.5 Å apart. There, at one mean-value k-point, away from Γ, VASP relaxed twelve defect structures with PBEsol, and then, with r²SCAN, the best at each charge that the defect held. A relaxation stops, often at its first step in the second functional, once it is predicted to gain under 4 meV more in the first or 8 meV in the second, and that gain is counted. One that runs out of steps may have up to 50 meV left. The size correction (after Kumagai and Oba) uses a static permittivity of 22 to 26 by axis. Of three sites it is on the one that is lowest at a charge of +1, by 0.20 and 0.29 eV in PBEsol. Its other charges were started only there, and on another site its levels may differ. Of the five sites that O has, only three were calculated.", "VASP then ran HSE06 on two of the defect's structures and on the perfect cell, with the atoms held. Those are the states that were stable in r²SCAN or might become so, and the hybrid hasn't tested any other charge. The valence-band top is the perfect cell's highest level, moved by r²SCAN's step from its k-point to the true top, and the gap of 5.2 eV is HSE06's by our DFT code.", "As the Fermi level rises through the gap, the defect's charge goes from +1 to 0. (+1/0) isn't settled: at a charge of 0, the study in r²SCAN, with self-interaction taken out, traps its electron, and the hybrid binds it less than that study does, and by under 0.6 eV if at all, on a structure from that study. It isn't known whether the defect can turn negative.", "Counting from the valence-band top, the study from r²SCAN's energies, in the same gap, has (+1/0) at 4.78 eV. That study's energy at a charge of 0 isn't plain r²SCAN's, whose self-interaction tends to spread a carrier. The trapped electron's energy is taken from its orbital, as calculated in the same structure without that carrier. Not all of that study's levels are settled.", "At a charge of +1, it has 3 Sc at 2.13 to 2.21 Å and 1 O at 2.55 Å, where O had 4 Sc at 2.04 to 2.32 Å and 1 O at 2.53 Å (of which 1 Sc is now 2.72 Å away).", "In HSE06 some of the charge is in a band at a charge of 0, so that state is left out.", "With self-interaction taken out, the study in r²SCAN traps an electron 0.45 eV from the conduction-band bottom, at a charge of 0. Methods can differ by half an eV or more on such a carrier, even on one structure.", "At a charge of −1 the extra electrons spread widely from each of the search's usual starting structures that settled in PBEsol, whose conduction band lies too low. So four distorted starting structures were relaxed again at a k-point where that band lies 0.11 eV higher. None gave a settled structure with those electrons localised in the gap. A DX centre isn't ruled out.", "These further numbers aren't settled. A state at a charge of 0 isn't counted, since some of the charge is in a band. If it is counted, then by HSE06's own states, at +1 and 0, (+1/0) lies 0.14 eV below the conduction-band bottom. The energy of so spread an electron depends on the cell. At its one k-point, the perfect crystal's lowest empty level lies 0.12 eV above the conduction-band bottom, and the electron gains up to 0.16 eV by exchange with itself.", "No starting structure put a second electron into the first one's distortion, so a state with two may lie lower than any here, which would deepen its level or add one.", "HSE06 often makes so wide a gap too narrow, by a few tenths of an eV or, in the widest, by over 2 eV, so levels may lie further from one edge or both than is given, and one just inside the true gap may be missed.", "The remaining notes are on the crystal's structure and ground state.", "The crystal lies 66 meV per atom above another structure of this formula, a measured one (COD 4501808) in space group Ia-3."], "on_the_method": {"known_error": "Twenty donors' levels were 0.13 eV from measured ones on average, but the eight deeper than 0.1 eV were 0.3 off and the worst 1.2."}}, "run_times": {"this_property": ["Our DFT code, r²SCAN single point (15 atoms, 60 k-points): 5 s on 4 vCPUs (Intel Xeon 6975P-C).", "Our DFT code, HSE06 single point with band energies (15 atoms, 36 k-points, bands at 4 k-points): 59 s on 16 vCPUs (AMD EPYC).", "Our DFT code, r²SCAN single point with band energies (15 atoms, 144 k-points, bands at 4 k-points): 13 s on 4 vCPUs (Intel Xeon 6975P-C).", "Our DFT code, r²SCAN DFPT Γ-point phonons, permittivity and Born charges with their ground state (15 atoms, 60 k-points, further k-points of its own for the field's response): 23 s on 16 vCPUs (AMD EPYC).", "pydefect, finite-size charge corrections, 19 runs: 2 to 4 s each on 4 vCPUs, summing to 42 s.", "Its runs, timed or not, include those on the perfect crystal, and the semilocal search for the defect's structures."]}}